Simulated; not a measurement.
{"formula": "W3Mo", "space_group": "I4/mmm", "property": "phonon-limited electrical resistivity", "method": {"name": "Harmonic phonons and their coupling to the electrons by linear response in PBEsol, with spin–orbit coupling, and then the Boltzmann equation, whose result our own script scales to the converged plasma energy", "program": "dft", "known_error": "In our tests on 16 heavy metals it gave 0.6 to 1.3 times the measured resistivities, and typically 0.85 times."}, "notes": ["W and Mo are ordered here on sites with like surroundings, over which a real sample may mix them at random. The resistivity is the ordered model's. Scattering by disorder is left out, and can far outweigh the phonons', so the disordered alloy's may be many times higher.", "The mesh of phonons stands for a supercell 11 Å wide. The electrons' smearing of 0.4 eV, with which the phonons were calculated, can hide a weak charge-density wave. For the sums over the Fermi surface, the phonons and their coupling were interpolated onto a much denser mesh.", "The resistivity that is given without an axis is the inverse of the conductivity's mean over directions, the mean free path is a mean too, and the plasma energy a root mean square.", "In our tests on 19 superconductors, which were without spin–orbit coupling, λ in PBEsol missed the value inferred from experiment by a factor of 1.4 on average.", "It's in PBEsol since we don't run r²SCAN's linear response with spin–orbit coupling."], "caution": "Some of these results are doubtful; see the notes after them.", "values": {"resistivity_300K_microohm_cm": 6.1, "resistivity_by_axis_300K_microohm_cm": {"a": 5.9, "c": 6.7}, "resistivity_rise_300K_percent_per_K": 0.37, "resistivity_77K_microohm_cm": 0.77, "resistivity_of_8nm_wire_along_best_of_three_axes_300K_microohm_cm": 17, "current_weighted_mean_free_path_300K_nm": 16, "drude_lifetime_300K_fs": 16, "electronic_thermal_conductivity_by_wiedemann_franz_300K_W_per_m_K": 120, "plasma_energy_eV": 7.0, "plasma_energy_by_axis_eV": {"a": 7.1, "c": 6.7}, "root_mean_square_fermi_speed_1e6_m_per_s": 0.82, "states_of_both_spins_at_fermi_level_per_eV_per_atom": 0.44, "electron_phonon_coupling_lambda": 0.29, "transport_electron_phonon_coupling": 0.27, "phonon_energy_below_which_half_of_the_transport_coupling_lies_meV": 21, "phonon_energy_below_which_half_of_the_resistivity_at_77K_lies_meV": 20}, "structure": {"cell": {"a": 4.479, "c": 12.642}, "sites": [["W", "4c", 0, 0.5, 0], ["W", "4d", 0, 0.5, 0.25], ["W", "4e", 0, 0, 0.125], ["Mo", "4e", 0, 0, 0.375]], "relaxed_in": "r²SCAN", "starting_structure": "a calculated one from the Alexandria database"}, "ground_state": {"method": "r²SCAN", "program": "dft", "energy_above_hull_meV_per_atom": 4, "magnetic_order": "none"}, "notes_on_the_results": {"notes": ["The values aren't for the structure given, but for the one to which it relaxes again in PBEsol without spin–orbit coupling, where its volume is 1.5% smaller.", "In μΩ cm, the resistivity is 1207 times the transport coupling, λ_tr, over the square of the plasma energy in eV, times 0.94 for how fully 300 K excites the phonons, and times 0.96 for the rest: the current favours the states that scatter least, and the bands change within kT of the Fermi level. The rise with temperature and the value at 77 K are by Ziman's formula, which at 77 K lay 10 to 80% above the full Boltzmann equation in our tests.", "The wire is a square one along a, the best of three directions at right angles, whose walls scatter every electron diffusely. Wires in other directions may differ: in our two tests on cubic metals, they gave up to 7% more in NiAl, and about twice as much in ReO₃.", "The mean free path isn't scaled to the converged plasma energy, and its convergence with the mesh for the Fermi surface wasn't checked. With an eighth of the points on the mesh for the Fermi surface, the resistivity comes out 1% higher, and the wire's differs by under 1%. The full mesh's density of states is within 3% of the converged one. The phonons' own mesh wasn't refined. The phonons were calculated directly at none of the wavevectors that would double the primitive cell, so an instability there could be missed."]}, "run_times": {"this_property": ["PBEsol single point, 2 runs (8 atoms): 4 s (75 k-points) and 6 s (800 k-points) on 4 vCPUs (AMD EPYC).", "PBEsol relaxation (8 atoms, 288 k-points, 6 steps): 15 s on 4 vCPUs (AMD EPYC).", "PBEsol relaxation (8 atoms, 800 k-points, 6 steps): 8 s on 16 vCPUs (Intel Xeon).", "PBEsol+SOC DFPT electron–phonon coupling with its ground state, Boltzmann resistivity and Eliashberg equations (8 atoms, 243 k-points, 9-point q-mesh, 4,608-point fine k- and q-mesh): 70 min on 60 vCPUs (AMD EPYC).", "Together these used 70 vCPU-hours."]}}